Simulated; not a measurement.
{"material": "amorphous C₅₅H₃₃Si₁₂ at 2.372 g/cm³", "nominal_atomic_percent": {"C": 55.0, "H": 33.0, "Si": 12.0}, "how_its_cells_were_made": "Learned potentials (NEPs) cooled 6 melts of about 132 atoms (starting temperature 4000 K) at 8.8 to 35 K/ps, at the stated density. Of several coolings of each, the amorphous one of lowest energy was annealed by the learned potential PET-MAD. The amorphous ones were 4 from NEP89. VASP, in r²SCAN+rVV10 without spin, then relaxed each glass's atoms at 0 K. Springs hindered gas molecules from forming while it was hot. The density is an input. So fast a quench leaves far more dangling bonds than a real film has, and the composition may really crystallise or unmix.", "cell": "Number 3 of 4. One cell's values scatter about the glass's.", "atoms_in_the_cell": {"C": 73, "H": 44, "Si": 16}, "structure": {"method": "A learned potential's quench, last relaxed in r²SCAN+rVV10 by our DFT code.", "cubic_cell_side_angstrom": 9.863, "positions_angstrom": {"C": [[7.2, 6.63, 6.05], [9.56, 0.46, 5.48], [3.66, 6.13, 4.59], [6.6, 9.09, 5.93], [2.3, 8.56, 0.75], [5.36, 0.14, 0.13], [2.59, 6.23, 0.92], [8.0, 4.82, 2.43], [3.56, 5.89, 5.96], [1.7, 1.75, 1.86], [0.61, 4.87, 1.76], [9.43, 5.65, 6.7], [2.59, 3.27, 0.27], [8.69, 6.35, 5.52], [1.48, 0.77, 8.16], [8.99, 6.56, 0.95], [8.44, 1.88, 7.92], [4.48, 7.32, 4.21], [8.38, 2.41, 2.47], [8.34, 5.2, 7.64], [2.57, 2.82, 1.56], [0.53, 6.45, 7.55], [7.19, 8.18, 8.17], [2.05, 3.02, 7.8], [9.21, 1.9, 5.41], [8.8, 0.06, 1.71], [2.5, 1.33, 5.98], [3.11, 5.04, 3.9], [5.45, 7.49, 0.21], [5.58, 8.77, 1.05], [9.39, 7.57, 5.02], [4.17, 7.48, 9.24], [4.45, 8.99, 2.09], [0.89, 7.41, 4.4], [7.83, 9.42, 8.5], [2.74, 4.16, 7.48], [7.02, 7.94, 6.78], [3.93, 0.52, 0.31], [6.17, 4.63, 9.72], [7.39, 3.49, 2.44], [7.72, 7.2, 0.75], [4.32, 8.6, 8.23], [3.99, 7.77, 2.85], [5.14, 2.32, 7.74], [1.64, 1.29, 3.26], [2.96, 7.46, 0.27], [6.6, 0.56, 6.72], [2.01, 1.71, 7.19], [5.28, 0.84, 7.44], [0.37, 7.12, 1.08], [7.68, 0.65, 7.73], [4.1, 6.2, 8.28], [1.29, 1.4, 9.36], [0.27, 9.67, 1.15], [1.31, 6.08, 1.3], [9.05, 5.09, 1.34], [1.07, 1.02, 0.85], [1.24, 9.23, 7.84], [3.84, 6.77, 6.96], [1.58, 2.83, 9.18], [8.23, 1.41, 1.34], [3.23, 4.46, 6.15], [3.29, 4.97, 8.52], [3.67, 5.22, 1.06], [0.9, 8.48, 1.02], [6.77, 7.24, 9.27], [3.34, 9.5, 1.16], [2.35, 4.2, 4.93], [7.0, 5.33, 6.87], [4.03, 8.16, 6.93], [5.04, 9.73, 8.54], [8.98, 2.61, 6.71], [3.29, 4.41, 9.78]], "H": [[8.34, 5.9, 8.47], [2.2, 0.34, 3.35], [9.24, 1.67, 8.61], [2.52, 0.27, 5.78], [1.39, 6.83, 7.02], [0.68, 3.45, 9.38], [0.12, 4.79, 6.32], [9.34, 9.81, 4.54], [0.74, 0.28, 5.66], [9.01, 0.12, 2.79], [7.81, 2.63, 8.46], [3.87, 2.55, 3.97], [8.3, 3.41, 6.48], [8.77, 4.46, 0.49], [8.98, 9.83, 6.24], [1.2, 8.36, 3.95], [1.71, 8.57, 8.55], [4.09, 2.53, 7.88], [8.54, 9.41, 9.32], [4.07, 6.91, 2.21], [0.98, 3.96, 1.34], [0.89, 5.81, 8.35], [0.72, 4.75, 2.84], [2.91, 7.88, 2.98], [8.51, 4.25, 8.11], [0.04, 3.1, 7.02], [8.73, 8.05, 4.29], [9.48, 8.23, 5.87], [8.8, 1.81, 0.51], [1.64, 7.13, 5.13], [9.41, 2.77, 2.52], [0.13, 2.45, 4.89], [1.59, 8.95, 6.86], [6.67, 1.4, 6.02], [0.63, 1.03, 3.54], [5.43, 2.86, 6.83], [4.49, 0.67, 6.69], [0.91, 6.66, 3.61], [3.44, 1.18, 9.5], [4.17, 3.89, 5.96], [9.86, 7.26, 8.02], [9.72, 4.13, 4.36], [1.36, 4.62, 5.1], [0.17, 9.05, 7.89]], "Si": [[5.62, 2.76, 2.57], [6.02, 5.74, 8.35], [5.9, 3.03, 9.25], [6.55, 4.12, 5.32], [5.39, 5.76, 1.0], [6.08, 6.34, 4.51], [4.92, 0.46, 3.44], [6.99, 9.58, 4.06], [4.72, 8.81, 5.38], [8.48, 4.91, 4.28], [6.43, 1.49, 0.8], [3.65, 4.05, 2.5], [2.51, 2.37, 4.53], [7.38, 8.68, 1.79], [6.94, 6.3, 2.43], [7.72, 2.01, 4.25]]}}, "density": {"method": "It's an input.", "g_per_cm3": 2.37}, "pressure": {"method": "The static pressure at that density, in r²SCAN+rVV10 by our DFT code.", "known_error": "It was within 1.5 GPa of VASP's in 19 films. It depends on the quench, and isn't a prediction of a deposited film's stress.", "caution": "Some of these results are doubtful; see the notes after them.", "gpa": 13.3, "notes_on_the_results": {"caution": ["At this density the quenched network is strongly compressed, so the values below aren't those of a film that is free of stress."]}}, "thermal_conductivity": {"method": "Calculated by the harmonic theory of Allen and Feldman, in r²SCAN+rVV10 without spin, by our plane-wave PAW DFT code. That relaxed the cell's atoms again at its volume, to 0.003 eV/Å, and found its force constants by perturbation theory, at 500 eV and the k-point (¼, ¼, ¼). They were interpolated to 4×4×4 wavevectors. The long-ranged forces of the Born charges are left out in this cell, where the filled and empty levels at that k-point, which may be a defect's, lie within 0.5 eV, and the levels there are smeared by 0.05 eV. A mode's diffusivity sums its couplings to the others by the heat flux, and we gave that sum's delta function a Gaussian's standard deviation of 2.3 meV, which is four spacings of the lower half of the modes. The modes have Bose–Einstein statistics, and the structure is frozen at every temperature. Anharmonicity, the long free paths of sound waves, any electrons' heat and a film's interfaces are left out.", "known_error": "It failed its check, and can read far too low. For 17 films of silicon nitride, silicon and carbon at room temperature, it gave a median 0.7 of the measured value, and 0.4 to 1.0 for eight in ten. It told them apart no better than one constant does. Hydrogenated silicon came out at a third of the measured value, and a bulk diamond-like carbon at under a tenth. Three carbon films read 0.8 to 1.5 at room temperature, and 0.4 to 0.9 at 100 K.", "cautions": ["Some of these results are doubtful; see the notes after them."], "at_300_k_w_per_m_k": 1.04, "along_x_y_and_z_at_300_k_w_per_m_k": [0.836, 1.15, 1.12], "by_temperature_w_per_m_k": {"100 K": 0.409, "150 K": 0.63, "200 K": 0.802, "250 K": 0.934, "300 K": 1.04, "400 K": 1.18, "500 K": 1.27, "600 K": 1.32}, "notes_on_the_results": {"cautions": ["In this cell, halving or doubling the Gaussian changes the value at 100 K by 12%."]}}, "notes_on_the_results": {"remarks": ["2 of the 6 melts ended with crystallites or stacked layers, and are left out."]}, "run_times": ["r²SCAN+rVV10 relaxation, perturbation theory and Allen–Feldman sums in our DFT code (133 atoms): 600 s on 16 vCPUs (AMD EPYC)."]}